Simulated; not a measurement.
{"formula": "Sr2Rh3CuGa4", "space_group": "P-4m2", "property": "electric field gradients and quadrupole couplings", "method": {"name": "r²SCAN", "program": "dft", "known_error": "In our tests on 74 crystals, 83 quadrupole couplings of various elements lay typically 10% from the measured ones, and within 25% four times in five, though small ones can be far off."}, "notes": ["The gradients are for atoms at rest. Vzz is the tensor's principal value of largest size. A coupling is the size of eQVzz/h, for the isotope's tabulated quadrupole moment Q (Stone, IAEA, INDC(NDS)-0833, 2021). A site's number counts its element's sites in the structure's order."], "caution": "Some of these results are doubtful; see the notes after them.", "structure": {"cell": {"a": 4.319, "c": 10.15}, "sites": [["Sr", "2g", 0, 0.5, 0.2462], ["Rh", "1a", 0, 0, 0], ["Rh", "2g", 0, 0.5, 0.6265], ["Cu", "1b", 0.5, 0.5, 0], ["Ga", "1c", 0.5, 0.5, 0.5], ["Ga", "1d", 0, 0, 0.5], ["Ga", "2g", 0, 0.5, 0.8769]], "relaxed_in": "r²SCAN", "starting_structure": "a calculated one from the Alexandria database"}, "values": {"sites": {"Sr": {"Vzz_1e21_V_per_m2": 1.64, "asymmetry": 0.92, "isotope": "87Sr", "quadrupole_coupling_size_MHz": 12.1, "highest_NQR_line_MHz": 1.87}, "Rh1": {"Vzz_1e21_V_per_m2": 1.16, "asymmetry": 0.0}, "Rh2": {"Vzz_1e21_V_per_m2": -3.79, "asymmetry": 0.01}, "Cu": {"Vzz_1e21_V_per_m2": 4.83, "asymmetry": 0.0, "Vzz_axis": "along c", "isotope": "63Cu", "quadrupole_coupling_size_MHz": 25.7, "highest_NQR_line_MHz": 12.8}, "Ga1": {"Vzz_1e21_V_per_m2": 0.04}, "Ga2": {"Vzz_1e21_V_per_m2": -0.25, "asymmetry": 0.0, "isotope": "69Ga", "quadrupole_coupling_size_MHz": 1.04, "highest_NQR_line_MHz": 0.521}, "Ga3": {"Vzz_1e21_V_per_m2": 4.54, "asymmetry": 0.4, "isotope": "69Ga", "quadrupole_coupling_size_MHz": 18.8, "highest_NQR_line_MHz": 9.65}}}, "ground_state": {"method": "r²SCAN", "program": "dft", "energy_above_hull_meV_per_atom": 68, "magnetic_order": "none"}, "notes_on_the_results": {"notes": ["By Löwdin's projections, Cu's d orbitals hold 9.71 electrons, and dxy + dx²−y² − (dxz + dyz)/2 − dz² is −0.02, with z along the axis of Vzz. These counts move charge from anions to cations, so they compare only between sites with like neighbours, and to about 0.03 electron. A positive imbalance makes Vzz more positive, but uneven p orbitals, which aren't counted, often outweigh it.", "At Sr, Rh1, Rh2, Ga1, Ga2 and Ga3, a coarser mesh of k-points may change the gradient by up to a quarter, or by 0.04 × 10²¹ V/m² where it is small.", "At Ga1 the asymmetry comes out as 0.00, and 69Ga's coupling and highest NQR line as 0.154 and 0.077 MHz. Only Vzz is given as a value, and it shows only that the gradient is near zero, since in a metal so small a one may be mostly the k-mesh's noise.", "Where the asymmetry is near 1, Vzz's sign and axis say little."]}, "run_times": {"this_property": ["r²SCAN single point with electric field gradients (10 atoms, 2,048 k-points): 31 s on 16 vCPUs (AMD EPYC).", "r²SCAN single point with electric field gradients (10 atoms, 968 k-points): 58 s on 4 vCPUs (AMD EPYC).", "r²SCAN single point (10 atoms, 486 k-points): 62 s on 4 vCPUs (AMD EPYC).", "Together these used 16 vCPU-minutes."]}}